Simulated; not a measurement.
{"formula": "Ba2MoO5", "space_group": "I4mm", "property": "dielectric response", "method": {"name": "r²SCAN perturbation theory, at 0 K", "program": "dft", "known_error": "In our tests against measurements, in r²SCAN, electronic permittivities under 5, in transition metals' compounds, were typically 10% off (4 crystals), and static ones under 20 were 4% off (85, mostly measured at room temperature)."}, "notes": ["The indices and the reflectance, at normal incidence, hold well below the gap and above the vibrations, and the polarisability is by Clausius and Mossotti's relation. A single permittivity is a mean over directions, and the single index and the reflectance follow from the mean electronic permittivity. The principal indices are listed lowest first, and the birefringence is their spread.", "Tensors have x along a and y in the plane of a and b, and a Born tensor is that of the atom at its site's listed position, with a row for each direction of the field. An element's sites are numbered in the structure's order.", "The listed frequencies are harmonic, at Γ and transverse, with each degenerate set given once. Stability away from Γ wasn't calculated.", "The remaining notes are on the crystal's structure and ground state.", "In a wide-gap oxide of Ti, V, Nb, Ta, Mo or W, the gap in r²SCAN is typically 0 to 15% below the measured edge of absorption, by our tests."], "caution": "Some of these results are doubtful; see the notes after them.", "structure": {"cell": {"a": 6.161, "c": 7.734}, "sites": [["Ba", "4b", 0, 0.5, 0], ["Mo", "2a", 0, 0, 0.254], ["O", "2a", 0, 0, 0.4802], ["O", "8c", 0.2087, 0.2087, 0.1916]], "relaxed_in": "r²SCAN", "starting_structure": "a calculated one from the Alexandria database"}, "values": {"static_permittivity": 16.0, "electronic_permittivity": 3.43, "ionic_permittivity": 12.5, "refractive_index": 1.85, "principal_refractive_indices": [1.787, 1.883, 1.883], "birefringence": 0.096, "reflectance_below_the_gap": 0.089, "electronic_polarisability_Å3_per_formula_unit": 15.7, "static_permittivity_tensor": [[19.5, 0, 0], [0, 19.5, 0], [0, 0, 8.87]], "electronic_permittivity_tensor": [[3.55, 0, 0], [0, 3.55, 0], [0, 0, 3.19]], "born_charges_e": [{"site": "Ba", "mean": 2.67, "tensor": [[2.49, 0, 0], [0, 2.92, 0], [0, 0, 2.59]]}, {"site": "Mo", "mean": 4.38, "tensor": [[5.3, 0, 0], [0, 5.3, 0], [0, 0, 2.56]]}, {"site": "O1", "mean": -1.52, "tensor": [[-1.09, 0, 0], [0, -1.09, 0], [0, 0, -2.39]]}, {"site": "O2", "mean": -2.05, "tensor": [[-2.4, -0.43, 0.6], [-0.43, -2.4, 0.6], [0.38, 0.38, -1.34]]}], "infrared_active_frequencies_cm-1": [55, 97, 128, 145, 332, 345, 366, 630, 748, 895], "permittivity_that_each_adds": [6.92, 0.1, 1.65, 1.73, 0.12, 0.13, 1.18, 0.58, 0.08, 0.04], "other_optical_frequencies_cm-1": [90, 119, 170, 499, 576], "highest_polar_longitudinal_frequency_cm-1": 914}, "ground_state": {"method": "r²SCAN", "program": "dft", "energy_above_hull_meV_per_atom": 96, "magnetic_order": "none"}, "notes_on_the_results": {"notes": ["Of the 12.5 that the ions add to the mean permittivity, 6.92 comes from the vibration at 55 cm⁻¹ (kinetic energy 77% O and 18% Ba), 1.73 from that at 145 cm⁻¹ (38% Ba, 34% O and 28% Mo) and 1.65 from that at 128 cm⁻¹ (39% Ba, 34% Mo and 27% O). The polar vibrations' mean frequency, weighted by what each adds and taken over inverse squares, is 71 cm⁻¹.", "The lowest optical vibration's kinetic energy is 77% O and 18% Ba, and the highest one's 89% O and 11% Mo.", "In this method a strain lowers the structure's energy, so it is mechanically unstable, and these values are for it undistorted.", "The remaining notes are on the crystal's structure and ground state.", "The crystal lies 96 meV per atom above another structure of this formula, one built by analogy with a form of Ba₂IrO₅, in space group Pna2_1."]}, "run_times": {"this_property": ["r²SCAN DFPT Γ-point phonons, permittivity and Born charges with their ground state (8 atoms, 75 k-points, further k-points of its own for the field's response): 12 s on 16 vCPUs (Intel Xeon)."]}}